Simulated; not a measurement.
{"subject": "A step of wet etching: the Si–F bond of Si(OH)₃–F, attacked in water by OH⁻, with no further water molecules", "context": "The molecule can be a dissolved product of etching. The etchant is met in TMAH, KOH and ammonia baths. Clusters and etchants are crossed systematically, so this needn't be a workable etch, and one step's rate isn't a film's etch rate.", "cluster_smiles": "O[Si:1](O)(O)[F:2]", "etchant_smiles": "[OH-:3]", "numbered_atoms": "1 is the centre, 2 leaves it, and 3 or an atom like it attacks. Protons on N, O, S and halogens are free to move, so the names are of the starting forms.", "total_charge": -1, "method": {"search": "A learned potential (OrbMol-v2), with a correction for the solvent that we fitted to DFT, searched at random for the complexes, intermediates and saddles, with protons passing directly or by way of the other molecules. It kept only paths on which the named etchant breaks the named bond, though a water may bind the centre too, and which leave the cluster's other bonds whole. So an attack by another of the molecules, on another bond or on a capping group may be faster. Most of that search ran on a quicker network that we taught to copy the potential, which then refined the lowest. All structures are closed shells, so no path by way of radicals, or of the solid's own electrons and holes, was searched.", "structures_and_vibrations": "B3LYP-D4 in PySCF, in a C-PCM continuum of water with SMD's radii (but at least 2 Å for metals), then converged the lowest candidates, followed each saddle downhill to both its ends by relaxations in short steps, and gave the vibrations, by differences of its forces. Its basis is def2-SVP on H to F, and def2-TZVP on heavier atoms without the main groups' f functions, with diffuse functions on N, chalcogens and halogens. Every structure, vibration and energy here is from DFT or beyond. ", "energies": "Final energies are single points by PySCF, in the def2-TZVPD basis with density fitting, in SMD's continuum of water at 25 °C, with SMD18's radii for Br and I and at least 2 Å for each metal. Elements past Kr have def2's scalar-relativistic core potentials, and there is no other relativity, no spin–orbit coupling and no counterpoise correction. The second continuum is C-PCM, with 1.2 times the van der Waals radii (1.32 Å for H, and at least 2.4 Å for metals) and no surface tensions. The values in a vacuum are on the same structures. There most ions with two or more negative charges don't bind their last electrons, which only the basis holds in. CCSD(T) is a composite estimate of its basis limit in a vacuum, with ωB97M-V's solvation energy added: Hartree–Fock in quadruple zeta, MP2's correlation extrapolated from triple and quadruple zeta (both by PySCF), and Psi4's DLPNO-CCSD(T) less its local MP2 in triple zeta, with its normal cut-offs, but for a tight one on pairs and looser ones on triples. The bases are jun-cc-pV(n+d)Z for H, B to F and Al to Cl, cc-pwCVnZ for the d block, and aug-cc-pwCVnZ less its highest diffuse shell for the heavier p block, with core potentials from Cu on. The d block's outer cores and the heavier p block's d shells are correlated, and other cores are frozen. On 14 small reactions of ours, the local approximation was 0.014 eV (0.6% of their mean size) from canonical CCSD(T) on average, and at most 0.04 eV (3%), and bound every complex a little too weakly.", "charges_and_bond_orders": "Charges, Wiberg's bond orders (both in intrinsic atomic orbitals) and frontier levels are ωB97M-V's in SMD. Atoms are numbered by their lines in that point's own structure, and angles are in degrees.", "free_energies": "A free energy adds to each method's energy the zero-point and thermal terms of a rigid rotor and harmonic oscillator, with Grimme's free-rotor entropy for soft modes, at 1 mol/L. Each state is the lowest arrangement that was found for it, with no symmetry number or entropy of conformers, so values are for one bond. Changes of conformer and of hydrogen bonds, the moves of protons away from an intermediate's centre or within the reactants' and products' complexes, and a metal's uptake of water are all taken to be fast.", "barriers_and_rates": "The barrier is the largest rise in free energy along the path, from the separate reactants, their complex, or any intermediate that is reached before that rise's top. B3LYP-D4, with estimated thermal terms, judges which minima off the path are so reached. But where such a minimum seemed deep enough to raise the barrier, and its way in lay within about 30 kJ/mol of that top, ωB97M-V at 25 °C settles it for all methods. Every method's barrier is along the path that is lowest by ωB97M-V, which needn't be its own lowest. Rates are Eyring's, with no tunnelling or recrossing. The continuum is that of pure water at 25 °C at every temperature, which is a rough stand-in for a hot or concentrated bath, and its own entropy is counted in the energy. Bringing molecules together costs a gas's entropy here, so a barrier from the separate reactants probably grows too fast with temperature, by roughly 15 kJ/mol in 100 K, and these rates give no reliable activation energy."}, "known_errors": "These calculations missed their check against measurements, in every method. On 31 measured rates of molecules in water, ωB97M-V's barriers are 13 kJ/mol (17%) off on average, which is over a hundredfold in rate. It orders 49 of 53 clearly different pairs of molecules' rates rightly, but its differences are about as far off as the measured ones are large. Against 19 etch rates of Si, Ge and their compounds, each taken as one site's barrier, it's 27 kJ/mol (30%) off, and orders only 16 of 21 clear pairs rightly, so it doesn't predict selectivities. Its 22 activation energies are 30 kJ/mol (51%) too low on average. No molecule tested an oxidation, fluoride's attack on Si, or any bond of Si or Ge but Si–O, and nothing tested HfO₂, ZrO₂, a low-k film or any III–V compound but AlN. The continuum alone hydrates a small ion too weakly, so with few waters the separate reactants lie too high, by tens of kJ/mol where there are none, and the levels above them are too low. The barrier can still be much higher, with so little water to carry a proton or hydrate the group that leaves. Water's own path also runs in such a bath, so a barrier above water's doesn't mean that this etchant slows the step. In our own tests, three new searches in place of the one, with an earlier and less thorough way of following them up, moved 102 barriers by 4 kJ/mol (6%) on average, 13 of them by over 10, and by at most 26. Converging and vibrating the structures again in a triple-zeta basis on every atom moved 21 smaller cases' barriers by 1.2 kJ/mol (1.4%) on average, and by at most 4. The forces leave out the grid's response. Adding it, on a finer grid, moved 34 structures' free energies by 0.3 kJ/mol on average (0.4% of a typical barrier), and by at most 3.", "separate_reactants": {"about": "The zero of every level is the cluster alone at 1 mol/L, and the etchant together with its waters at 1 mol/L, each in the continuum.", "cluster": {"centre": "Si2", "centre's_charge": 2.03, "centre's_neighbours": [{"atoms": "Si2–F5", "group": "F, which leaves", "length_ang": 1.612, "bond_order": 0.62, "charge": -0.59, "hydrogen_bonds_accepted": 0}, {"atoms": "Si2–O1", "group": "OH", "length_ang": 1.621, "bond_order": 0.77, "charge": -0.91, "hydrogen_bonds_accepted": 0, "angle_from_the_leaving_atom": 109}, {"atoms": "Si2–O3", "group": "OH", "length_ang": 1.624, "bond_order": 0.77, "charge": -0.92, "hydrogen_bonds_accepted": 0, "angle_from_the_leaving_atom": 107}, {"atoms": "Si2–O4", "group": "OH", "length_ang": 1.617, "bond_order": 0.77, "charge": -0.91, "hydrogen_bonds_accepted": 0, "angle_from_the_leaving_atom": 111}], "highest_filled_eV": -11.903, "lowest_empty_eV": 0.567}, "etchant_with_its_waters": {"molecules": "OH⁻", "highest_filled_eV": -9.125}}, "mechanism": "associative: the centre takes a new group, and the bond breaks afterwards", "lowest_path_found": [{"point": "the reactants' complex", "molecules": "SiH₂O₃F⁻ + H₂O", "free_energy_at_25_C_kJ_per_mol": {"ωB97M-V": -66.8, "PBE0-D3(BJ)": -70.5, "r²SCAN-D4": -72.7, "LC-ωPBE-D3(BJ)": -65.7, "CCSD(T)": -67.4, "ωB97M-V in C-PCM": -88.1}, "energy_without_thermal_terms_by_ωB97M-V_kJ_per_mol": -101.1, "centre": "Si2", "centre's_charge": 1.93, "centre's_neighbours": [{"atoms": "Si2–F5", "group": "F, which leaves", "length_ang": 1.641, "bond_order": 0.57, "charge": -0.62, "hydrogen_bonds_accepted": 0}, {"atoms": "Si2–O1", "group": "OH", "length_ang": 1.658, "bond_order": 0.7, "charge": -0.94, "hydrogen_bonds_accepted": 0, "angle_from_the_leaving_atom": 104}, {"atoms": "Si2–O3", "group": "OH", "length_ang": 1.651, "bond_order": 0.7, "charge": -0.94, "hydrogen_bonds_accepted": 0, "angle_from_the_leaving_atom": 105}, {"atoms": "Si2–O4", "group": "O", "length_ang": 1.564, "bond_order": 1.07, "charge": -1.16, "hydrogen_bonds_accepted": 1, "angle_from_the_leaving_atom": 112}]}, {"point": "saddle 1", "what": "Between the two ends of its descents, Si2–O6 forms and H8 moves from O6 to O3.", "unstable_mode_per_cm": "142i", "that_mode_mostly_changes": ["O6–H8", "Si2–O6"], "free_energy_at_25_C_kJ_per_mol": {"ωB97M-V": -10.3, "PBE0-D3(BJ)": -11.4, "r²SCAN-D4": -16.6, "LC-ωPBE-D3(BJ)": -5.6, "CCSD(T)": -8.2, "ωB97M-V in C-PCM": -35.5}, "energy_without_thermal_terms_by_ωB97M-V_kJ_per_mol": -49.4, "centre": "Si2", "centre's_charge": 1.98, "centre's_neighbours": [{"atoms": "Si2–F5", "group": "F, which leaves", "length_ang": 1.616, "bond_order": 0.6, "charge": -0.6, "hydrogen_bonds_accepted": 0}, {"atoms": "Si2–O1", "group": "OH", "length_ang": 1.639, "bond_order": 0.74, "charge": -0.95, "hydrogen_bonds_accepted": 0, "angle_from_the_leaving_atom": 103}, {"atoms": "Si2–O3", "group": "OH", "length_ang": 1.634, "bond_order": 0.76, "charge": -0.96, "hydrogen_bonds_accepted": 0, "angle_from_the_leaving_atom": 104}, {"atoms": "Si2–O4", "group": "OH", "length_ang": 1.641, "bond_order": 0.73, "charge": -0.92, "hydrogen_bonds_accepted": 0, "angle_from_the_leaving_atom": 101}, {"atoms": "Si2–O6", "group": "OH", "length_ang": 2.616, "bond_order": 0.11, "charge": -1.11, "hydrogen_bonds_accepted": 1, "angle_from_the_leaving_atom": 169}], "other_changing_bonds": [{"atoms": "O6–H8", "length_ang": 1.718, "bond_order": 0.13}]}, {"point": "intermediate 1", "what": "an adduct", "molecules": "SiH₄O₄F⁻", "free_energy_at_25_C_kJ_per_mol": {"ωB97M-V": -73.0, "PBE0-D3(BJ)": -70.2, "r²SCAN-D4": -75.4, "LC-ωPBE-D3(BJ)": -71.4, "CCSD(T)": -71.0, "ωB97M-V in C-PCM": -96.1}, "energy_without_thermal_terms_by_ωB97M-V_kJ_per_mol": -123.8, "centre": "Si2", "centre's_charge": 1.91, "centre's_neighbours": [{"atoms": "Si2–F5", "group": "F, which leaves", "length_ang": 1.791, "bond_order": 0.44, "charge": -0.68, "hydrogen_bonds_accepted": 0}, {"atoms": "Si2–O1", "group": "OH", "length_ang": 1.691, "bond_order": 0.68, "charge": -0.94, "hydrogen_bonds_accepted": 0, "angle_from_the_leaving_atom": 88}, {"atoms": "Si2–O3", "group": "OH", "length_ang": 1.686, "bond_order": 0.68, "charge": -0.94, "hydrogen_bonds_accepted": 0, "angle_from_the_leaving_atom": 88}, {"atoms": "Si2–O4", "group": "OH", "length_ang": 1.731, "bond_order": 0.58, "charge": -0.98, "hydrogen_bonds_accepted": 0, "angle_from_the_leaving_atom": 178}, {"atoms": "Si2–O6", "group": "OH", "length_ang": 1.69, "bond_order": 0.68, "charge": -0.94, "hydrogen_bonds_accepted": 0, "angle_from_the_leaving_atom": 89}]}, {"point": "saddle 2", "what": "Between the two ends of its descents, Si2–F5 breaks.", "unstable_mode_per_cm": "171i", "that_mode_mostly_changes": ["Si2–F5"], "free_energy_at_25_C_kJ_per_mol": {"ωB97M-V": -49.9, "PBE0-D3(BJ)": -47.8, "r²SCAN-D4": -52.2, "LC-ωPBE-D3(BJ)": -48.7, "CCSD(T)": -43.0, "ωB97M-V in C-PCM": -79.1}, "energy_without_thermal_terms_by_ωB97M-V_kJ_per_mol": -95.5, "centre": "Si2", "centre's_charge": 1.93, "centre's_neighbours": [{"atoms": "Si2–F5", "group": "F, which leaves", "length_ang": 2.333, "bond_order": 0.17, "charge": -0.81, "hydrogen_bonds_accepted": 0}, {"atoms": "Si2–O1", "group": "OH", "length_ang": 1.655, "bond_order": 0.72, "charge": -0.94, "hydrogen_bonds_accepted": 0, "angle_from_the_leaving_atom": 79}, {"atoms": "Si2–O3", "group": "OH", "length_ang": 1.651, "bond_order": 0.72, "charge": -0.94, "hydrogen_bonds_accepted": 0, "angle_from_the_leaving_atom": 79}, {"atoms": "Si2–O4", "group": "OH", "length_ang": 1.662, "bond_order": 0.69, "charge": -0.94, "hydrogen_bonds_accepted": 0, "angle_from_the_leaving_atom": 177}, {"atoms": "Si2–O6", "group": "OH", "length_ang": 1.655, "bond_order": 0.72, "charge": -0.94, "hydrogen_bonds_accepted": 0, "angle_from_the_leaving_atom": 79}]}, {"point": "the products' complex", "molecules": "SiH₄O₄ + F⁻", "free_energy_at_25_C_kJ_per_mol": {"ωB97M-V": -63.8, "PBE0-D3(BJ)": -71.2, "r²SCAN-D4": -71.7, "LC-ωPBE-D3(BJ)": -69.1, "CCSD(T)": -58.6, "ωB97M-V in C-PCM": -94.1}, "energy_without_thermal_terms_by_ωB97M-V_kJ_per_mol": -97.0, "centre": "Si2", "centre's_charge": 1.93, "centre's_neighbours": [{"atoms": "Si2–F5", "group": "F, which leaves", "length_ang": 3.522, "bond_order": 0, "charge": -0.79, "hydrogen_bonds_accepted": 1}, {"atoms": "Si2–O1", "group": "OH", "length_ang": 1.649, "bond_order": 0.72, "charge": -0.93, "hydrogen_bonds_accepted": 0}, {"atoms": "Si2–O3", "group": "OH", "length_ang": 1.649, "bond_order": 0.72, "charge": -0.93, "hydrogen_bonds_accepted": 0}, {"atoms": "Si2–O4", "group": "OH", "length_ang": 1.651, "bond_order": 0.72, "charge": -0.93, "hydrogen_bonds_accepted": 0}, {"atoms": "Si2–O6", "group": "OH", "length_ang": 1.6, "bond_order": 0.86, "charge": -1.01, "hydrogen_bonds_accepted": 0}]}], "barrier": {"at_25_C_kJ_per_mol": {"ωB97M-V": 56.5, "PBE0-D3(BJ)": 59.1, "r²SCAN-D4": 56.0, "LC-ωPBE-D3(BJ)": 60.0, "CCSD(T)": 59.2, "ωB97M-V in C-PCM": 52.6}, "range_over_the_methods_kJ_per_mol": 7.4, "that_range_as_percent_of_ωB97M-V's_barrier": 13, "by_ωB97M-V_it_runs": "from the reactants' complex to saddle 1", "its_parts_by_ωB97M-V_kJ_per_mol": {"energy_in_a_vacuum": 20.4, "the_continuum": 31.3, "zero_point_energy": -1.4, "thermal_enthalpy": -3.8, "minus_T_times_entropy": 9.9}, "the_same_rise_by_the_structures'_B3LYP-D4_kJ_per_mol": 67.1}, "rates": [{"celsius": 25, "barrier_by_ωB97M-V_kJ_per_mol": 56.5, "log10_of_the_rate_per_second_with_1_mol_per_L_of_etchant": {"ωB97M-V": 2.9, "PBE0-D3(BJ)": 2.4, "r²SCAN-D4": 3.0, "LC-ωPBE-D3(BJ)": 2.3, "CCSD(T)": 2.4, "ωB97M-V in C-PCM": 3.6}, "log10_of_the_dilute_rate_constant_from_the_separate_reactants_by_ωB97M-V_L_per_mol_s": "so high that the reactants' meeting would limit it"}, {"celsius": 80, "barrier_by_ωB97M-V_kJ_per_mol": 57.9, "log10_of_the_rate_per_second_with_1_mol_per_L_of_etchant": {"ωB97M-V": 4.3, "PBE0-D3(BJ)": 3.9, "r²SCAN-D4": 4.4, "LC-ωPBE-D3(BJ)": 3.8, "CCSD(T)": 3.9, "ωB97M-V in C-PCM": 4.9}}], "net_reaction": {"about": "That bond's reaction with the neutral reagent, between separate molecules in the continuum with no explicit water, each at 1 mol/L but for water, which is pure. Against eight measured equilibria, ωB97M-V's net reactions are 28 kJ/mol (109%) too favourable for the four in which HF replaces a borate's OH, and 6 (47%) off on average for the rest. Against the NBS tables (Wagman et al., J. Phys. Chem. Ref. Data 11, Suppl. 2, 1982), ωB97M-V in SMD hydrates a lone HF 14 kJ/mol (43%) too weakly, and a water 4 kJ/mol (16%) too strongly, which by itself makes the side with HF too high.", "smiles": "O + O[Si](O)(O)F >> F + O[Si](O)(O)O", "free_energy_at_25_C_kJ_per_mol": {"ωB97M-V": 34.2, "PBE0-D3(BJ)": 32.8, "r²SCAN-D4": 36.2, "LC-ωPBE-D3(BJ)": 33.0, "CCSD(T)": 35.1, "ωB97M-V in C-PCM": 31.8}, "energy_without_thermal_terms_by_ωB97M-V_kJ_per_mol": 40.0}, "starts_in_the_search": 14797, "series": ["Si–F, with OH or F on the centre, in which what changes is the number of F groups on the centre", "Si–F, with OH or OSiH₃ on the centre, in which what changes is the number of OSiH₃ groups on the centre", "Si(OH)₃–F with each etchant"], "structures_ang": {"the separate cluster": ["O -1.087 -1.129 0.441", "Si -0.142 0.113 -0.001", "O 1.451 -0.195 -0.054", "O -0.678 0.520 -1.471", "F -0.366 1.325 1.038", "H -0.945 -1.585 1.284", "H 1.980 -0.239 0.757", "H -0.212 1.190 -1.994"], "the reactants' complex": ["O 0.723 0.510 -1.203", "Si -0.284 0.905 0.054", "O -1.680 1.416 -0.664", "O -0.508 -0.188 1.150", "F 0.382 2.267 0.682", "O 0.774 -2.487 1.007", "H 1.553 0.065 -0.978", "H -1.612 2.093 -1.354", "H 0.377 -2.968 0.266", "H 0.275 -1.613 1.041"], "saddle 1": ["O -1.517 -0.137 -0.742", "Si -0.111 -0.862 -0.312", "O 1.229 -0.317 -1.071", "O 0.055 -1.122 1.300", "F -0.290 -2.373 -0.856", "O 0.195 1.703 0.103", "H -1.381 0.809 -0.494", "H 1.228 0.641 -0.767", "H 0.166 -0.325 1.839", "H 0.425 1.984 1.000"], "intermediate 1": ["O 1.137 1.150 0.293", "Si -0.119 0.050 0.025", "O -1.452 0.466 -0.919", "O -0.984 0.567 1.432", "F 0.716 -0.464 -1.474", "O 0.070 -1.522 0.617", "H 1.836 1.080 -0.373", "H -1.301 0.292 -1.858", "H -0.474 0.468 2.246", "H 0.571 -2.087 0.010"], "saddle 2": ["O 1.111 1.099 0.250", "Si -0.222 0.117 0.243", "O -1.379 0.443 -0.889", "O -1.052 0.612 1.595", "F 0.854 -0.549 -1.717", "O 0.082 -1.478 0.561", "H 1.653 0.876 -0.528", "H -1.023 0.191 -1.759", "H -0.589 0.538 2.441", "H 0.565 -1.851 -0.198"], "the products' complex": ["O -0.766 1.129 1.010", "Si -0.294 -0.152 0.084", "O -0.939 0.298 -1.366", "O -0.971 -1.556 0.627", "F 2.893 1.147 -0.669", "O 1.281 -0.435 0.067", "H -0.491 1.134 1.938", "H -0.790 -0.289 -2.121", "H -1.936 -1.583 0.707", "H 2.012 0.308 -0.276"]}, "run_times": ["search by a learned potential (OrbMol-v2) plus a model of solvation (10 atoms): 839 s on 16 vCPUs (AMD EPYC).", "convergence of saddles, with the descents to their ends, by B3LYP-D4 in C-PCM water, in PySCF, 2 runs (10 atoms): 128 to 162 s each on 4 vCPUs (Intel Xeon).", "relaxation of the lowest candidates by B3LYP-D4 in C-PCM water, in PySCF, 9 runs (2 to 10 atoms): 12 to 125 s each on 4 vCPUs (AMD EPYC, Intel Xeon).", "vibrations by B3LYP-D4 in C-PCM water, in PySCF, 10 runs (2 to 10 atoms): 4 to 201 s each on 4 vCPUs (AMD EPYC, Intel Xeon).", "search by a learned potential (OrbMol-v2) plus a model of solvation, 5 runs (2 to 9 atoms): 10 to 208 s each on 4 vCPUs (AMD EPYC).", "def2-TZVPD single points in PySCF, in four functionals in SMD water, and in ωB97M-V also in C-PCM and a vacuum, 10 runs (2 to 10 atoms): 11 to 163 s each on 4 vCPUs (AMD EPYC, Intel Xeon)."]}